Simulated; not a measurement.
{"kind": "the pinning of a ferroelectric domain wall by a point defect", "material": "Hf₀.₅Zr₀.₅O₂ (ordered, in planes that alternate along c)", "phase": "the polar orthorhombic phase (Pca2₁), with its long axis a, its polar and spacer layers of oxygen stacked along b, and its polar axis c. Its non-polar parent is taken as the cubic fluorite", "condition": "on its own relaxed lattice", "wall": "180° wall on (110), with the tetragonal pattern reversed and the polar layers in register", "domains": "B is A under the operation (a,b,−c) about a cation's site of the cubic fluorite. The tetragonal pattern is the oxygen columns' alternating shift along a.", "route": "As the wall moves, the threefold oxygens pass through the cations' plane, into the next tetrahedron along c.", "defect": "N in place of O, with a charge of −1", "site": "at (0.25, 0.75, 0.25) of the non-polar parent's cell. The oxygen's site has 3 cation neighbours in A and 3 in B", "method": "Plane-wave PAW DFT at 0 K, with no applied field and no zero-point energy, in our DFT code, whose builds are named with the runs below. The main method is r²SCAN+rVV10, on whose forces the structures were relaxed. The periodic cell has 216 sites and two walls, and is 33 Å long. Its vectors are held at the clean cell's, midway through a step. The defect repeats every 8.9 Å along the wall, one to 74 Å², and every energy is for that area. A uniform background balances its charge, with no correction. Its images make a charged sheet, whose field can attract a wall that is more polarisable than a domain. One wall was put at 4 places, 3.6 Å apart. At each, the defect began on its own site, wherever the switching had carried that, and its diffusion wasn't searched. Deep in a domain the defect lies 10.0 Å or more from either wall. Each time DFT relaxed it, the learned potential PET-MAD then relaxed 11 shaken copies, and DFT tried the lowest other forms that it found, and those from the wall's other places, if any. PET-MAD also relaxed up to 12 starts each time with one nearby oxygen moved by about 1 Å. DFT tried up to three low forms from those, and any like forms from the other places, short of a hop, which lowered none of the structures. Switching carries the defect along, and a wall that leaves it behind wasn't calculated. A wall's stated distance leaves out any slide or lean of under a fifth of a step. At its lowest place, the host's moves and any empty site count from a clean cell whose wall lies only about there, which can shift them by 0.1 Å or more. A climbing elastic band joins each place to the next. It began on the clean wall's path, and on another too where PET-MAD found a lower one from other orders of the moving rows. The values in r²SCAN, PBEsol, LDA and HSE06 are single points on the main method's structures, stretched to each one's own lattice, which tend to agree better than separate relaxations would. Our DFT code's energies are on a shifted 2×2×1 k-mesh, at a cutoff of 540 eV (510 in HSE06). Its search for lower electronic states was on for each of those points, which were closed shells, without spin.", "numerical_checks": "For 55 cases in AlN, GaN and ZnO, a cell of 1.5 or 2 times the area, with longer columns, changed 54 bindings by 0.012 eV on average (7% of their mean size, and 0.15 eV at most, though some under 0.04 eV rose by half or more), and one by 0.22 eV, or 46% (GaN's N vacancy with a charge of +3, which took another form in the wider cell). But the barrier through the defect, less the clean wall's, fell in 46 of the 47 that have one, on average by about 100% of its mean size, and in nine enough to change its sign. For three defects in PbTiO₃, at 2.25 times the area, those two changes were 27% and 87%. For six at HfO₂'s Pbca wall, at twice the area, they were 7% and 104%, and for a charged vacancy the second changed sign. At another of HfO₂'s (010) walls three bindings fell by 8 to 38%, most for a charged vacancy that had held the wall partway through a step. So barriers, and such bindings, hold only for the cell that is named. Other walls of fluorites, and the niobates, hadn't been compared so. In 16 cases VASP's bindings on the same structures differed by 4% on average. Three times as many shaken copies changed none of 15 defects in AlN, HfO₂ and PbTiO₃ by over 1 meV, but shakes can miss a lower form altogether. Only fluorites can have had such starts, and the method says if they did. ", "series": ["The 180° wall on (110), with the tetragonal pattern reversed and the polar layers in register, moving so that the threefold oxygens pass through the cations' plane, into the next tetrahedron along c, in Hf₀.₅Zr₀.₅O₂ (ordered, in planes that alternate along c), on its own relaxed lattice, with a defect at (0.25, 0.75, 0.25) of the non-polar parent's cell, in a supercell of 216 sites, changing the defect", "The 180° wall on (110), with the tetragonal pattern reversed and the polar layers in register, moving so that the threefold oxygens pass through the cations' plane, into the next tetrahedron along c, with N in place of O, with a charge of −1, at (0.25, 0.75, 0.25) of the non-polar parent's cell, in a supercell of 216 sites, changing the crystal"], "lab_check": "No measured wall energy, barrier or binding energy was found for HfO₂ or ZrO₂, so these values are unchecked. Of the first twelve 180° walls calculated in Hf₀.₅Zr₀.₅O₂, the main method's lowest is the one that is locally Pbca, which is the one that has been imaged (PMC8814215). That is a weak test, since earlier calculations agree. A preprint's line scans find more La at two of HfO₂'s walls than in the domains (arXiv:2603.15041), and our mark, set beforehand, was that La paired with a vacancy binds by over 0.05 eV at more than half of the walls. It does so at four of the six that were calculated, one of them by only 0.07 eV, and the other two give no binding, since the vacancy hops. That too is weak, as it tests only a sign, and our rule for telling a hop was settled after those runs.", "doubts": ["Some of these results are doubtful; see the notes after them."], "frame": "The wall lies in the xy plane, with the domain A above it and B below, and a step moves it upwards, so that B grows. From the non-polar parent, A's cations are shifted against its anions towards +x, and B's towards −x, and at a 90° wall both towards +z as well. A row is a line of atoms along x.", "meanings": "The binding energy is how far the lowest of the wall's places lies below the defect deep in the domain that it prefers. It's about zero or negative for a defect that repels the wall. It's counted from the named site, and another may be far lower even in a domain. The highest climb is the largest rise from any place to a later one as the wall passes, where steps beyond those calculated are taken to have the clean barrier.", "binding_energy_eV": {"r²SCAN+rVV10": -0.006, "r²SCAN": -0.007, "PBEsol": -0.006, "LDA": -0.005, "HSE06": -0.008}, "energy_deep_in_B_less_that_deep_in_A_eV": {"r²SCAN+rVV10": 0.0, "r²SCAN": 0.0, "PBEsol": 0.0, "LDA": 0.0, "HSE06": -0.001}, "clean_wall's_barrier_eV": {"r²SCAN+rVV10": 0.245, "r²SCAN": 0.262, "PBEsol": 0.256, "LDA": 0.257, "HSE06": 0.283}, "barrier_of_the_step_through_the_defect_upwards_and_downwards_eV": {"r²SCAN+rVV10": [0.329, 0.231], "r²SCAN": [0.362, 0.237], "PBEsol": [0.326, 0.233], "LDA": [0.315, 0.24], "HSE06": [0.385, 0.251]}, "highest_climb_to_pass_the_defect_upwards_and_downwards_eV": {"r²SCAN+rVV10": [0.357, 0.357], "r²SCAN": [0.387, 0.388], "PBEsol": [0.346, 0.346], "LDA": [0.335, 0.335], "HSE06": [0.403, 0.404]}, "agreement": "Every method puts the defect's binding energy to the wall within 0.02 of zero. The methods agree on the sign of the barrier of the step through the defect, as the mean of its two directions, less the clean wall's, and span 45% of the largest value. The methods agree on the sign of the highest climb to pass the defect, in the harder direction, less the clean wall's barrier, and span 37% of the largest value.", "as_the_wall_passes": {"states": ["defect deep in A", "wall 6.4 Å below the defect", "top of band 1", "wall 2.8 Å below the defect", "top of band 2", "wall 0.9 Å above the defect", "top of band 3", "wall 4.5 Å above the defect", "defect deep in B"], "energies_eV": {"r²SCAN+rVV10": [0.0, 0.006, 0.302, 0.028, 0.357, 0.126, 0.247, 0.041, 0.0], "r²SCAN": [0.0, 0.006, 0.323, 0.025, 0.387, 0.15, 0.268, 0.045, 0.0], "PBEsol": [0.0, 0.005, 0.312, 0.02, 0.346, 0.113, 0.25, 0.038, 0.0], "LDA": [0.0, 0.005, 0.316, 0.021, 0.335, 0.096, 0.242, 0.035, 0.0], "HSE06": [0.0, 0.007, 0.349, 0.017, 0.403, 0.152, 0.282, 0.042, -0.001]}}, "in_r²SCAN+rVV10": {"clean_wall_energy_mJ_per_m2": 163, "single_domain": {"lattice_Å": {"a": 5.251, "b": 5.039, "c": 5.063}, "change_of_polarisation_as_the_wall_passes_by_Berry_phases_µC_per_cm2": 134.4}, "deep_in_A": {"N in place of O": {"distances_to_the_nearest_counter_ions_Å": [2.01, 2.07, 2.07, 3.16], "Bader_charge": -1.69}, "furthest_move_of_a_host_atom": "Zr, by 0.08 Å"}, "deep_in_B": {"N in place of O": {"distances_to_the_nearest_counter_ions_Å": [2.01, 2.07, 2.07, 3.16], "Bader_charge": -1.69}, "furthest_move_of_a_host_atom": "Zr, by 0.08 Å"}, "at_the_lowest_of_the_wall's_places": {"N in place of O": {"distances_to_the_nearest_counter_ions_Å": [2.01, 2.06, 2.07, 3.19], "Bader_charge": -1.69}, "furthest_move_of_a_host_atom": "Zr, by 0.08 Å"}}, "from_the_last_filled_level_to_the_first_empty_one_on_the_k-mesh_deep_in_A_deep_in_B_and_at_the_lowest_place_eV": {"about": "The charged sheet bends the bands across this cell, which can narrow these by 1 eV or more, and in a squat cell its images can widen them. So they're neither the crystal's gap nor a lone defect's level.", "r²SCAN+rVV10": [3.31, 3.34, 3.31], "HSE06": [4.18, 4.21, 4.18], "with_the_walls_and_no_defect": {"r²SCAN+rVV10": 4.6, "HSE06": 5.71}}, "structure_in_r²SCAN+rVV10": {"about": "The atoms within 3.9 Å of the defect at the lowest of the wall's places, in Å from it.", "atoms": ["N 0.000 0.000 0.000", "Hf -0.695 1.794 -0.585", "Hf -0.691 -1.891 -0.446", "Zr 1.764 -0.260 1.048", "O 0.556 -2.164 1.306", "O -0.032 -1.405 -2.355", "O -0.028 2.438 1.348", "O 0.547 1.391 -2.404", "O 2.583 -0.894 -0.860", "O 0.568 0.065 2.813", "O -2.587 -0.937 -0.841", "O -2.562 1.526 0.433", "O 2.557 1.531 0.480", "O -1.964 -2.008 1.376", "Zr 1.793 -0.302 -2.617", "O -1.974 1.484 -2.269", "Zr -3.218 -0.272 1.099", "O -1.950 0.180 2.898", "Hf -0.685 -1.650 3.026", "O 0.553 3.549 -0.846", "Hf -0.694 1.864 3.163", "O 0.550 -3.721 -0.845"]}, "notes_on_the_results": {"doubts": ["The clean barrier in this cell is 20% above that of the same wall in its narrowest cell, for equal areas."]}, "run_times": ["r²SCAN+rVV10 relaxation of the unit cell in our DFT code, with starts or steps proposed by the learned potential PET-MAD, and its Berry phases (12 atoms): 55 s on 8 vCPUs (AMD EPYC).", "r²SCAN+rVV10 relaxations and elastic bands of a clean wall in our DFT code, with starts or steps proposed by the learned potential PET-MAD and a rough term for long-range fields (108 atoms): 1,569 s on 16 vCPUs (AMD EPYC).", "r²SCAN+rVV10 single points in our DFT code, with a search for lower electronic states, 3 runs (108 to 216 atoms): 423 to 3,558 s each on 16 vCPUs (AMD EPYC).", "r²SCAN+rVV10 relaxations and elastic bands of the clean wall in the defect's cell, in our DFT code, with starts or steps proposed by the learned potential PET-MAD (216 atoms): 3,221 s on 32 vCPUs (AMD EPYC).", "r²SCAN+rVV10 relaxations of the defect with the wall at one place, in our DFT code, with starts or steps proposed by the learned potential PET-MAD, 6 runs (216 atoms): 295 to 897 s each on 16 vCPUs (AMD EPYC, Intel Xeon).", "r²SCAN+rVV10 relaxations in our DFT code, where the defect's forms at the wall's places differed, from each other's: 10 s on 16 vCPUs (Intel Xeon).", "a search by the learned potential PET-MAD for forms of the defect with one anion moved far, and r²SCAN+rVV10 relaxations in our DFT code of any low ones, 6 runs (216 atoms): 155 to 526 s each on 16 vCPUs (AMD EPYC, Intel Xeon).", "r²SCAN+rVV10 elastic bands of one step of the wall, in our DFT code, with starts or steps proposed by the learned potential PET-MAD, 3 runs (216 atoms): 1,714 to 3,100 s each on 16 vCPUs (AMD EPYC).", "r²SCAN relaxation of the unit cell in our DFT code, with starts or steps proposed by the learned potential PET-MAD, and its Berry phases (12 atoms): 61 s on 8 vCPUs (AMD EPYC).", "r²SCAN single points in our DFT code, with a search for lower electronic states, 2 runs (216 atoms): 948 to 12,721 s each on 16 vCPUs (AMD EPYC, Intel Xeon).", "PBEsol relaxation of the unit cell in our DFT code, with starts or steps proposed by the learned potential PET-MAD, and its Berry phases (12 atoms): 62 s on 8 vCPUs (AMD EPYC).", "PBEsol single points in our DFT code, with a search for lower electronic states, 2 runs (216 atoms): 579 to 627 s each on 16 vCPUs (AMD EPYC, Intel Xeon).", "LDA relaxation of the unit cell in our DFT code, with starts or steps proposed by the learned potential PET-MAD, and its Berry phases (12 atoms): 55 s on 8 vCPUs (AMD EPYC).", "LDA single points in our DFT code, with a search for lower electronic states, 2 runs (216 atoms): 319 to 622 s each on 16 vCPUs (Intel Xeon).", "HSE06 relaxation of the unit cell in our DFT code, with starts or steps proposed by the learned potential PET-MAD (12 atoms): 60 s on 8 vCPUs (AMD EPYC).", "HSE06 single points in our DFT code, with a search for lower electronic states (216 atoms): 140 s on one H100.", "HSE06 single points in our DFT code, with a search for lower electronic states (216 atoms): 7,928 s on 32 vCPUs (Intel Xeon)."]}